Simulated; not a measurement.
{"formula": "CaCrAl11", "space_group": "C2/m", "property": "orbital make-up of the electronic states", "method": {"name": "r²SCAN, with Löwdin's projections of the states", "program": "our DFT code", "known_error": "In our tests on 61 crystals, our DFT code and VASP agreed within 0.05 eV on a centre and 1 point on a share nine times in ten, but another choice of orbitals often changes a share by 10 to 60% of itself, and typically moves a centre by 0.1 eV, or by 0.3 for an early metal's d and 0.7 for a metal's p."}, "notes": ["Our DFT code projects the states on free atoms' orbitals, made orthogonal by Löwdin's method, and our own script averages over energy, so counts and shares are approximate.", "A shell's centre is the mean energy of the middle 80% of its filled states, over all its element's atoms, and its marks are the means around their 10% and 90% points. Its count includes its share of the bonds, so a formally empty shell has one too.", "Energies are from the Fermi level, and states are counted down to −17 eV. A shell may have gaps between its marks, so its centre is a mean and needn't be a level. Weight in a distant band can pull a mark far out, and the centre too.", "Densities of states are of both spins, and are converged to about 5%, except beside narrow peaks and in dips. Those at the Fermi level are averaged over about 0.1 eV, so beside a steep edge they take in its tail.", "The rest of the states lies in shells that aren't named, such as most elements' outer s, or in no orbital, as between the atoms. Most metals' empty p shells aren't projected on, so their neighbours' counts and shares take in part of that weight.", "The empty d shell of Ca is projected on for the shares, and not for the counts.", "The d shell of Ca is wide enough to take in part of the neighbours' states, so its weight at the Fermi level can be too high.", "The remaining notes are on the crystal's structure and ground state.", "r²SCAN puts the magnetic metals Cr, Fe and Co too low in energy beside many of their compounds, so one that has been made can seem unstable, most of all where that element is among its competing phases.", "r²SCAN can give a metal moments that are too large, or that the real one lacks, and can choose the wrong order."], "values": {"filled_shells": {"Cr 3d": {"electrons_per_atom": 5.4, "centre_eV": -1.98, "lower_mark_eV": -4.2, "upper_mark_eV": -0.6}, "Al 3p": {"electrons_per_atom": 2.2, "centre_eV": -4.12, "lower_mark_eV": -8.5, "upper_mark_eV": -0.9}}, "states_at_the_fermi_level_per_eV_per_atom": 0.37, "mean_states_per_eV_per_atom_in_ranges_from_the_fermi_level": {"−1.5 to 0 eV": 0.41, "−0.3 to 0 eV": 0.34, "0 to 0.3 eV": 0.41, "0 to 1.5 eV": 0.46}, "shares_at_the_fermi_level_percent": {"Al 3p": 48, "Cr 3d": 19, "Ca 3d": 5, "the rest": 28}, "states_at_the_fermi_level_per_eV_per_atom_of_its_element": {"Ca 3d": 0.26, "Cr 3d": 0.9, "Al 3p": 0.21}}, "structure": {"cell": {"a": 5.23, "b": 12.858, "c": 7.086, "beta": 111.58}, "sites": [["Ca", "2a", 0, 0, 0], ["Cr", "2d", 0, 0.5, 0.5], ["Al", "2c", 0, 0, 0.5], ["Al", "4e", 0.25, 0.25, 0], ["Al", "8j", 0.1062, 0.3908, 0.2253], ["Al", "8j", 0.1921, 0.1734, 0.3602]], "relaxed_in": "r²SCAN", "starting_structure": "a calculated one from the Alexandria database"}, "ground_state": {"method": "r²SCAN", "program": "our DFT code", "energy_above_hull_meV_per_atom": 30, "magnetic_order": "antiferromagnetic"}, "notes_on_the_results": {"notes": ["Within 1.5 eV of the Fermi level the density of states, per eV and atom and averaged over about 0.1 eV, is highest (0.52) at +1.35 eV. Within 1.5 eV of the Fermi level it is lowest (0.33) at −0.15 eV."]}, "run_times": {"this_property": ["Our DFT code, r²SCAN single point with density of states, 2 runs (26 atoms, 192 k-points, 980-point k-mesh for the density of states, spin-polarised): 88 to 92 s each on 16 vCPUs (AMD EPYC).", "Of these, the runs added for the analysis of the shells (methods run: r²SCAN) used 23 vCPU-minutes.", "Of these, the runs added for the analysis of the Fermi level (methods run: r²SCAN) used 25 vCPU-minutes.", "A calculation may also rest on runs that weren't added for it."]}}